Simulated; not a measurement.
{"formula": "C5H12ClN", "space_group": "P2_1/c", "property": "band gap", "method": {"name": "HSE06, without phonons or spin–orbit coupling, but for the values that name the coupling", "program": "dft", "known_error": "In our tests on crystals of molecules or rare-gas atoms, HSE06's gap was 2 to 4.6 eV narrower than our G₀W₀'s and 3.8 narrower than one measured band gap, though 0.3 above one edge of absorption."}, "notes": ["HSE06's band edges were sought on its k-mesh, at points where the ground state's bands lie at or near their edges, and where its own levels pointed to a narrower gap. So a place that symmetry doesn't fix is usually taken from those bands, and is only rough.", "Coordinates of k are in the reciprocal axes of the conventional cell."], "values": {"band_gap_eV": 4.81, "gap_type": "indirect, but nearly direct", "valence_top_at": "zone-boundary point k = (0.5, 0, −0.5)", "conduction_bottom_at": "Γ", "least_direct_gap_eV": 4.82, "least_direct_gap_at": "near k = (0.47, 0, −0.4)", "band_gap_with_spin_orbit_eV": 4.81}, "structure": {"cell": {"a": 6.555, "b": 15.206, "c": 8.069, "beta": 124.29}, "sites": [["C", "4e", 0.1261, 0.1517, 0.3138], ["C", "4e", 0.2375, 0.5779, 0.4498], ["C", "4e", 0.2459, 0.6322, 0.1735], ["C", "4e", 0.3063, 0.0896, 0.4809], ["C", "4e", 0.3401, 0.7256, 0.1957], ["H", "4e", 0.1086, 0.616, 0.0162], ["H", "4e", 0.1345, 0.2184, 0.3683], ["H", "4e", 0.145, 0.5718, 0.5263], ["H", "4e", 0.1615, 0.1551, 0.197], ["H", "4e", 0.1975, 0.7259, 0.6588], ["H", "4e", 0.2785, 0.0881, 0.6023], ["H", "4e", 0.283, 0.0233, 0.421], ["H", "4e", 0.3978, 0.5853, 0.2352], ["H", "4e", 0.3994, 0.7356, 0.095], ["H", "4e", 0.4288, 0.5595, 0.5198], ["H", "4e", 0.4987, 0.7364, 0.349], ["H", "4e", 0.4954, 0.1111, 0.5436], ["N", "4e", 0.1292, 0.6202, 0.2833], ["Cl", "4e", 0.1386, 0.0976, 0.8701]], "relaxed_in": "r²SCAN+rVV10", "starting_structure": "a measured one from the Crystallography Open Database"}, "ground_state": {"method": "r²SCAN+rVV10", "program": "dft", "energy_above_hull_meV_per_atom": 145, "band_gap_eV": 3.81, "magnetic_order": "none"}, "notes_on_the_results": {"notes": ["Spin–orbit coupling doesn't change the gap in r²SCAN on this structure, and so is taken not to change HSE06's.", "The remaining notes are on the crystal's structure and ground state.", "Its volume ends 5% smaller than in the measured structure from which it began. The calculation leaves out thermal and zero-point expansion."]}, "run_times": {"this_property": ["HSE06 single point with band energies (76 atoms, 10 k-points, bands at 8 k-points): 19 s on 32 vCPUs (AMD EPYC).", "r²SCAN single point, 2 runs (76 atoms): 9 s (16 k-points) and 9 s (60 k-points) on 16 vCPUs (AMD EPYC).", "r²SCAN single point with band energies, 3 runs (76 atoms, 16 k-points): from 15 s (bands at 31 k-points) to 31 s (bands at 20 k-points) on 16 vCPUs, summing to 66 s.", "r²SCAN+SOC single point with band energies (76 atoms, 16 k-points, with a search for the band edges over many further k-points): 23 s on 16 vCPUs (AMD EPYC).", "Together these used 39 vCPU-minutes.", "Of these, the runs added for a study of the band edges with spin–orbit coupling (methods run: r²SCAN, r²SCAN+SOC) used 29 vCPU-minutes.", "A calculation may also rest on runs that weren't added for it."]}}